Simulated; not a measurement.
{"formula": "Cu2HgSnTe2S2", "space_group": "Fmm2", "property": "dielectric response", "method": {"name": "r²SCAN perturbation theory for the field, and r²SCAN+rVV10 finite displacements for the vibrations, at 0 K", "program": "dft", "known_error": "In our tests against measurements, in r²SCAN, electronic permittivities were typically 5% off (81 crystals)."}, "notes": ["HSE06, or a U, can also open a gap in a crystal that is really a metal, and an insulator's response then doesn't apply to it.", "The remaining notes are on the crystal's structure and ground state.", "The ground state's two gaps alone don't show whether spin–orbit coupling has inverted the bands.", "r²SCAN+rVV10 puts Cu's and Ag's filled d levels too high, so such a compound's gap is typically 0.6 to 1.1 eV too narrow, and can close."], "values": {"static_permittivity": null, "electronic_permittivity": null, "ionic_permittivity": null, "refractive_index": null, "principal_refractive_indices": null, "birefringence": null, "reflectance_below_the_gap": null, "electronic_polarisability_Å3_per_formula_unit": null, "static_permittivity_tensor": null, "electronic_permittivity_tensor": null, "born_charges_e": null, "infrared_active_frequencies_cm-1": null, "permittivity_that_each_adds": null, "other_optical_frequencies_cm-1": null, "highest_polar_longitudinal_frequency_cm-1": null}, "structure": {"cell": {"a": 8.352, "b": 8.325, "c": 11.6}, "sites": [["Cu", "8b", 0.25, 0.25, 0], ["Hg", "4a", 0, 0, 0.2145], ["Sn", "4a", 0, 0, 0.7156], ["Te", "8d", 0.2477, 0, 0.8709], ["S", "8c", 0, 0.2385, 0.5868]], "relaxed_in": "r²SCAN+rVV10", "starting_structure": "a calculated one from the Open Quantum Materials Database"}, "ground_state": {"method": "r²SCAN+rVV10", "program": "dft", "energy_above_hull_meV_per_atom": 78, "magnetic_order": "none"}, "notes_on_the_results": {"notes": ["No permittivity is given. In r²SCAN+rVV10 the crystal has no gap, so it screens a steady field completely.", "The crystal has no gap in r²SCAN+rVV10, and a separate run found one of 0.29 eV in HSE06. Band gap in HSE06, with spin–orbit coupling: 0.21 eV, against 0.29 eV without it. With it the least direct gap is 0.23 eV."]}}